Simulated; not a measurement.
{"formula": "Sc6Rh5Ga", "space_group": "Immm", "property": "orbital make-up of the electronic states", "method": {"name": "r²SCAN, with Löwdin's projections of the states", "program": "our DFT code", "known_error": "In our tests on 61 crystals, our DFT code and VASP agreed within 0.05 eV on a centre and 1 point on a share nine times in ten, but another choice of orbitals often changes a share by 10 to 60% of itself, and typically moves a centre by 0.1 eV, or by 0.3 for an early metal's d and 0.7 for a metal's p."}, "notes": ["Our DFT code projects the states on free atoms' orbitals, made orthogonal by Löwdin's method, and our own script averages over energy, so counts and shares are approximate.", "A shell's centre is the mean energy of the middle 80% of its filled states, over all its element's atoms, and its marks are the means around their 10% and 90% points. Its count includes its share of the bonds, so a formally empty shell has one too.", "Energies are from the Fermi level, and states are counted down to −12 eV, or −17 for Sc 3d, Ga 4s and Ga 4p. A shell may have gaps between its marks, so its centre is a mean and needn't be a level. Weight in a distant band can pull a mark far out, and the centre too.", "Densities of states are of both spins, and are converged to about 5%, except beside narrow peaks and in dips. Those at the Fermi level are averaged over about 0.1 eV, so beside a steep edge they take in its tail.", "The rest of the states lies in shells that aren't named, such as most elements' outer s, or in no orbital, as between the atoms. Most metals' empty p shells aren't projected on, so their neighbours' counts and shares take in part of that weight.", "The d shell of Sc is wide enough to take in part of the neighbours' states, so its weight in the filled states and at the Fermi level can be too high."], "structure": {"cell": {"a": 4.569, "b": 6.463, "c": 13.758}, "sites": [["Sc", "4g", 0, 0.2431, 0], ["Sc", "8l", 0, 0.2529, 0.3309], ["Rh", "2b", 0, 0.5, 0.5], ["Rh", "4i", 0, 0, 0.1669], ["Rh", "4j", 0.5, 0, 0.3341], ["Ga", "2c", 0.5, 0.5, 0]], "relaxed_in": "r²SCAN", "starting_structure": "a calculated one from the Alexandria database"}, "values": {"filled_shells": {"Sc 3d": {"electrons_per_atom": 1.8, "centre_eV": -2.45, "lower_mark_eV": -4.1, "upper_mark_eV": -0.5}, "Rh 4d": {"electrons_per_atom": 8.4, "centre_eV": -2.8, "lower_mark_eV": -3.9, "upper_mark_eV": -1.7}, "Ga 4s": {"electrons_per_atom": 1.3, "centre_eV": -6.81, "lower_mark_eV": -7.8, "upper_mark_eV": -2.4}, "Ga 4p": {"electrons_per_atom": 2.6, "centre_eV": -2.62, "lower_mark_eV": -4.6, "upper_mark_eV": -0.6}}, "states_at_the_fermi_level_per_eV_per_atom": 0.46, "mean_states_per_eV_per_atom_in_ranges_from_the_fermi_level": {"−1.5 to 0 eV": 0.46, "−0.3 to 0 eV": 0.52, "0 to 0.3 eV": 0.35, "0 to 1.5 eV": 0.73}, "shares_at_the_fermi_level_percent": {"Sc 3d": 37, "Rh 4d": 31, "Ga 4p": 8, "Ga 4s": 2, "the rest": 23}, "states_at_the_fermi_level_per_eV_per_atom_of_its_element": {"Sc 3d": 0.34, "Rh 4d": 0.34, "Ga 4s": 0.094, "Ga 4p": 0.44}}, "ground_state": {"method": "r²SCAN", "program": "our DFT code", "energy_above_hull_meV_per_atom": 38, "magnetic_order": "none"}, "notes_on_the_results": {"notes": ["Within 1.5 eV of the Fermi level the density of states, per eV and atom and averaged over about 0.1 eV, is highest (1.26) at the upper end of that range. Within 1.5 eV of the Fermi level it is lowest (0.32) at +0.15 eV."]}, "run_times": {"this_property": ["Our DFT code, r²SCAN single point with density of states (12 atoms, 8×8×8 k-mesh, 15×15×15 k-mesh for the density of states): 79 s on 16 vCPUs (AMD EPYC)."]}}